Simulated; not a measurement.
{"formula": "Fe3Co5", "space_group": "P4/mmm", "property": "magnetic ground state among collinear orders", "method": {"name": "r²SCAN", "program": "dft", "known_error": "On metals of V to Ni other than oxides and halides in our tests, it told rightly whether a magnet has a net moment or is an antiferromagnet in 82 of 96, made strong magnets' net moments 14% too large on average, and gave moments to 13 of 22 that have no magnetic order. Its competing phases and elements may have used any of our builds. Put on one zero, their energies agreed within 0.13 meV per atom in nine of ten, but about one magnetic run in fifty ended in another state."}, "notes": ["The moments are spins alone, and a site's is that within a sphere whose radius is about 0.4 of its atom's shortest bond.", "A label such as Fe1 counts that element's sites, in the structure's order.", "Moments that are too large can reverse the polarisation's sign, as they do in iron.", "r²SCAN puts the magnetic metals Cr, Fe and Co too low in energy beside many of their compounds, so one that has been made can seem unstable, most of all where that element is among its competing phases.", "In our tests r²SCAN made most magnetic metals' net moments too large, a few by over half. A weak moment can be several times too large, and even a large one may not be real."], "caution": "Some of these results are doubtful; see the notes after them.", "structure": {"cell": {"a": 5.65, "c": 2.832}, "sites": [["Fe", "1a", 0, 0, 0], ["Fe", "2f", 0, 0.5, 0], ["Co", "1c", 0.5, 0.5, 0], ["Co", "4k", 0.2507, 0.2507, 0.5]], "relaxed_in": "r²SCAN", "starting_structure": "a calculated one from the Alexandria database"}, "values": {"magnetic_order": "ferromagnetic", "kind_of_order_is_decided_in_this_method": true, "net_moment_μB_per_formula_unit": 18.11, "magnetisation_T": 2.33, "site_moments_μB": {"Fe1": 3.01, "Fe2": 3.04, "Co1": 2.07, "Co2": 1.98}, "spin_polarisation_at_fermi_level_percent": -65, "list_of_orders": [{"order": "parallel spins", "energy_meV_per_magnetic_atom": 0}, {"order": "spins opposed in all of the Co1–Co2 pairs at 2.44 Å, none of the Co2–Fe1 pairs at 2.45 Å and none of the Co2–Co2 pairs at 2.81 Å", "energy_meV_per_magnetic_atom": 149}, {"order": "spins opposed in none of the Co1–Co2 pairs at 2.44 Å, all of the Co2–Fe1 pairs at 2.45 Å and none of the Co2–Co2 pairs at 2.81 Å", "energy_meV_per_magnetic_atom": 230}]}, "ground_state": {"method": "r²SCAN", "program": "dft", "energy_above_hull_meV_per_atom": 17}, "notes_on_the_results": {"notes": ["By their coarse meshes of k-points, the list's energies can be several meV off.", "The polarisation is averaged over about 0.1 eV, and is negative since it favours the minority spin.", "This is the lowest state found from 24 collinear starts. The list's distances and energies, per Fe or Co atom, are from rougher runs with fewer k-points, on the structure relaxed from parallel spins. The list leaves out further states, from +349 up."]}}